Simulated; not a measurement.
{"formula": "Ti4RhIr", "space_group": "C2/m", "property": "Mössbauer parameters", "of": {"nucleus": "193Ir"}, "method": {"name": "r²SCAN", "program": "dft", "known_error": "These runs use's own PAW data, which differ from the ground state's."}, "notes": ["Spin–orbit coupling is left out, which can move the gradients at and beside Ir. In our tests it moved some heavy elements' by next to nothing, and Bi's in Bi₂Se₃ by over half."], "caution": "The crystal's structure or ground state is in some doubt; see the notes after the results.", "values": {"sites": {"Ir": {"isomer_shift_mm_per_s": 1.56, "quadrupole_splitting_mm_per_s": -1.49, "Vzz_1e21_V_per_m2": -9.65, "asymmetry": 0.02, "Vzz_axis": "at 55° to its shortest bond (to Ti)"}}}, "structure": {"cell": {"a": 10.243, "b": 3.057, "c": 6.113, "beta": 107.31}, "sites": [["Ti", "4i", 0.3375, 0, 0.6687], ["Ti", "4i", 0.3389, 0, 0.1693], ["Rh", "2a", 0, 0, 0], ["Ir", "2c", 0, 0, 0.5]], "relaxed_in": "r²SCAN", "starting_structure": "a calculated one from the Alexandria database"}, "ground_state": {"method": "r²SCAN", "program": "dft", "energy_above_hull_meV_per_atom": 0, "magnetic_order": "none"}, "notes_on_the_results": {"notes": ["The parameters are for atoms at rest. Velocities are for the γ ray of 73 keV. The splitting has the sign of eQVzz, for the ground level's tabulated quadrupole moment Q of +751 mb (Stone, IAEA, INDC(NDS)-0833, 2021).", "By Löwdin's projections in the DFT code, Ir's d orbitals hold 8.01 electrons, and dxy + dx²−y² − (dxz + dyz)/2 − dz² is +0.06, with z along the axis of Vzz. These counts move charge from anions to cations, so they compare only between sites with like neighbours, and to about 0.03 electron. A positive imbalance makes Vzz more positive, but uneven p orbitals, which aren't counted, often outweigh it.", "The isomer shift is against Ir metal, from the density at the nucleus by a straight line that is fitted to the measured shifts of 7 sites. So few sites make the known error itself unsure, and five of them are complex ions, which we calculated in salts of our own choice.", "The remaining notes are on the crystal's structure and ground state.", "Learned potentials relaxed some other structures of this formula and put them higher, and DFT didn't calculate them, so one may still be lower."]}, "run_times": {"this_property": ["r²SCAN single point with electric field gradients (6 atoms, 4,320 k-points): 3.5 min on 4 vCPUs (Intel Xeon).", "r²SCAN single point with electric field gradients on a coarser k-mesh as a check (6 atoms, 2,304 k-points): 1.7 min on 4 vCPUs (Intel Xeon).", "r²SCAN single point (6 atoms, 972 k-points): 33 s on 4 vCPUs (AMD EPYC).", "Together these used 23 vCPU-minutes."]}}